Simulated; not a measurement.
{"formula": "Ca3UO6", "space_group": "R-3", "property": "Seebeck coefficient against doping and temperature", "of": {"carriers": "holes"}, "method": {"name": "Boltzmann equation at a constant relaxation time, on r²SCAN's bands with spin–orbit coupling", "program": "The DFT code and BoltzTraP2 26.3.1", "known_error": "In our only tests with gaps over 1 eV in r²SCAN, on three oxides and TiCoSb, whose gaps reach 2.2 eV, it fell short of all 14 measured coefficients, typically by a third."}, "notes": ["BoltzTraP2 interpolated the bands from 29 k-points that symmetry leaves distinct, and misses further points near the edges by about 1 meV.", "Each mass is that of one parabolic band with as many holes and the same conductivity or Seebeck coefficient.", "The values without an axis are for grains of all orientations side by side.", "While one sign of carrier conducts, the coefficient depends on how the relaxation time changes with energy, and not on its length. The second set of values has scattering in proportion to the density of states, which in doped crystals missed measurements by more, nearly always falling short, and sometimes had the wrong sign.", "The highest power factor is sought among the dopings of 10¹⁷ to 10²¹ per cm³ that give the coefficient the carriers' own sign, and leave the Fermi level within 0.5 eV of the gap.", "Doping only moves the Fermi level in the static crystal's bands, which is crude at 10²¹ per cm³. Phonon drag and polarons are left out, and whether the crystal can be so doped or so heated isn't calculated.", "The remaining notes are on the crystal's structure and ground state.", "Where empty 5f levels set the gap, that in r²SCAN can be far narrower than a hybrid functional's, and we haven't tested it against measurement.", "With spin–orbit coupling a gap in r²SCAN is usually too narrow, so it needn't be nearer the real one than the gap without."], "structure": {"cell": {"a": 9.623, "c": 11.394}, "sites": [["Ca", "18f", 0.0385, 0.2673, 0.2109], ["U", "3a", 0, 0, 0], ["U", "3b", 0, 0, 0.5], ["O", "18f", 0.0261, 0.181, 0.8862], ["O", "18f", 0.0296, 0.1994, 0.4057]], "relaxed_in": "r²SCAN", "starting_structure": "a calculated one from the Materials Project"}, "values": {"net_doping_per_cm3": [1e+18, 1e+19, 1e+20, 1e+21], "seebeck_coefficient_microvolt_per_K": {"300 K": [641, 444, 253, 105], "600 K": [746, 548, 351, 165], "900 K": [786, 588, 390, 194]}, "seebeck_coefficient_with_scattering_by_density_of_states_microvolt_per_K": {"300 K": [566, 369, 178, 15], "600 K": [671, 472, 276, 91], "900 K": [729, 530, 332, 140]}, "seebeck_coefficient_by_axis_microvolt_per_K": {"a": {"300 K": [640, 442, 251, 101], "600 K": [742, 544, 347, 160], "900 K": [782, 584, 386, 189]}, "c": {"300 K": [646, 448, 258, 118], "600 K": [760, 562, 365, 180], "900 K": [798, 600, 402, 206]}}, "conductivity_over_relaxation_time_1e18_per_ohm_m_s": {"300 K": [0.0078, 0.078, 0.75, 5.4], "600 K": [0.0044, 0.044, 0.43, 3.5], "900 K": [0.0029, 0.029, 0.28, 2.5]}, "conductivity_over_relaxation_time_by_axis_1e18_per_ohm_m_s": {"a": {"300 K": [0.0091, 0.091, 0.87, 6.2], "600 K": [0.005, 0.05, 0.49, 4.0], "900 K": [0.0032, 0.032, 0.32, 2.8]}, "c": {"300 K": [0.0052, 0.052, 0.5, 3.8], "600 K": [0.0032, 0.032, 0.31, 2.7], "900 K": [0.0022, 0.022, 0.22, 2.0]}}, "fermi_level_below_the_valence_band_top_eV": {"300 K": [-0.13, -0.07, 0.0, 0.08], "600 K": [-0.34, -0.22, -0.1, 0.04], "900 K": [-0.57, -0.39, -0.21, -0.02]}, "conductivity_mass_in_electron_masses": {"300 K": [3.6, 3.6, 3.8, 5.2], "600 K": [6.4, 6.4, 6.5, 8.0], "900 K": [9.8, 9.8, 9.9, 11]}, "seebeck_mass_in_electron_masses": {"300 K": [3.1, 3.2, 3.2, 3.8], "600 K": [3.5, 3.5, 3.6, 3.5], "900 K": [3.2, 3.2, 3.2, 3.0]}, "highest_power_factor_over_relaxation_time_1e10_W_per_m_K2_s": {"300 K": 6.3, "600 K": 9.8, "900 K": 9.3}, "doping_at_that_power_factor_per_cm3": {"300 K": 5e+20, "600 K": 8e+20, "900 K": 1e+21}, "seebeck_coefficient_at_that_power_factor_microvolt_per_K": {"300 K": 139, "600 K": 183, "900 K": 197}, "gap_of_these_bands_eV": 2.16}, "ground_state": {"method": "r²SCAN", "program": "dft", "energy_above_hull_meV_per_atom": 0, "magnetic_order": "none"}, "notes_on_the_results": {"notes": ["The bands have a gap of 2.16 eV, against a gap of 2.51 eV without spin–orbit coupling. r²SCAN puts empty f bands too low and filled ones too high, so these results would be unreliable if the narrow f bands of U lay near a band edge, which this calculation doesn't tell.", "Within 0.3 eV of their top, the valence bands have maxima at Γ (one valley) and at Γ (one valley, 0.09 eV lower)."]}, "run_times": {"this_property": ["r²SCAN+SOC single point with band energies, 2 runs (20 atoms, 32 k-points): 19 s (bands at 26 k-points) and 43 s (bands at 31 k-points) on 16 vCPUs.", "BoltzTraP2, band interpolation and Boltzmann transport (20 atoms, 17 bands, 29 irreducible k-points): 4 s on 4 vCPUs (Intel Xeon).", "BoltzTraP2, band interpolation and search for valleys (20 atoms, 17 bands, 29 irreducible k-points): 2 s on 4 vCPUs (Intel Xeon).", "Together these used 17 vCPU-minutes."]}}